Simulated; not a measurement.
{"formula": "Bi2O3", "space_group": "P2_1/c", "property": "the band gap in LAK, TASK, mTASK or HLE17, semilocal stand-ins for a hybrid", "method": {"name": "a meta-GGA made for gaps, starting from the crystal as relaxed in r²SCAN", "program": "VASP 6.6.1", "settings": {"functional": "mTASK"}, "run_in": "mTASK", "in_general": "Each meta-GGA is self-consistent on the ground state's structure and magnetic order, without spin–orbit coupling. Against measured gaps, our mean signed errors for s–p semiconductors and for insulators over 4.5 eV were: TASK +0.1 and −0.5 eV, mTASK +0.4 and +0.5, LAK −0.2 and −2.4, HLE17 −0.3 and −1.7, and r²SCAN −0.6 and −2.5. All were low for oxides with empty d shells, and TASK averaged −0.7 in oxides and fluorides. VASP gives the levels, and our own scripts find the band edges. Any check in GPAW calls Libxc through a wrapper of our own for LAK and HLE17, and makes some of its PAW files afresh.", "caveats": ["With Tl, Pb or Bi, mTASK's gaps lay 1.0 eV over the measured ones on average in our six tests, partly for want of spin–orbit coupling."]}, "notes": ["With Tl, Pb or Bi, mTASK's gaps lay 1.0 eV over the measured ones on average in our six tests, partly for want of spin–orbit coupling."], "values": {"band_gap_in_mTASK_in_eV": 3.65, "excess_of_the_least_direct_gap_over_the_band_gap_in_mTASK_in_eV": 0.27}, "structure": {"cell": {"a": 5.87, "b": 8.222, "c": 7.514, "beta": 112.94}, "sites": [["Bi", "4e", 0.0239, 0.1821, 0.3623], ["Bi", "4e", 0.4589, 0.5419, 0.723], ["O", "4e", 0.232, 0.5288, 0.9911], ["O", "4e", 0.2652, 0.5478, 0.3731], ["O", "4e", 0.277, 0.1963, 0.2084]], "relaxed_in": "r²SCAN", "starting_structure": "a measured one from the Crystallography Open Database"}, "notes_on_the_results": {"notes": ["Band gap in mTASK, by VASP, on the structure that r²SCAN gave: 3.65 eV, indirect, from a point near k = (0.14, 0, −0.52) to Γ. The least direct gap is 3.91 eV, at a point near k = (0.31, 0, 0.22). Here k is in the reciprocal axes of the conventional cell.", "Band gap in r²SCAN itself, by our DFT code in the ground state: 2.76 eV, indirect, from a point near k = (0.14, 0, −0.52) to Γ."]}, "run_times": {"this_calculation": ["VASP, mTASK ground state and band-edge search (20 atoms, 36 k-points): 15 min on 16 vCPUs (AMD EPYC)."]}}